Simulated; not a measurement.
{"formula": "Mg3Pd2Al7", "space_group": "R-3m", "property": "orbital make-up of the electronic states", "method": {"name": "r²SCAN, with Löwdin's projections of the states", "program": "our DFT code", "known_error": "In our tests on 61 crystals, our DFT code and VASP agreed within 0.05 eV on a centre and 1 point on a share nine times in ten, but another choice of orbitals often changes a share by 10 to 60% of itself, and typically moves a centre by 0.1 eV, or by 0.3 for an early metal's d and 0.7 for a metal's p."}, "notes": ["Our DFT code projects the states on free atoms' orbitals, made orthogonal by Löwdin's method, and our own script averages over energy, so counts and shares are approximate.", "A shell's centre is the mean energy of the middle 80% of its filled states, over all its element's atoms, and its marks are the means around their 10% and 90% points. Its count includes its share of the bonds, so a formally empty shell has one too.", "Energies are from the Fermi level, and states are counted down to −12 eV, or −17 for Al 3p. A shell may have gaps between its marks, so its centre is a mean and needn't be a level. Weight in a distant band can pull a mark far out, and the centre too.", "Densities of states are of both spins, and are converged to about 5%, except beside narrow peaks and in dips. Those at the Fermi level are averaged over about 0.1 eV, so beside a steep edge they take in its tail.", "The rest of the states lies in shells that aren't named, such as most elements' outer s, or in no orbital, as between the atoms. Most metals' empty p shells aren't projected on, so their neighbours' counts and shares take in part of that weight."], "values": {"filled_shells": {"Pd 4d": {"electrons_per_atom": 9.4, "centre_eV": -4.1, "lower_mark_eV": -5.6, "upper_mark_eV": -2.3}, "Al 3p": {"electrons_per_atom": 2.5, "centre_eV": -3.83, "lower_mark_eV": -7.8, "upper_mark_eV": -0.7}}, "states_at_the_fermi_level_per_eV_per_atom": 0.37, "mean_states_per_eV_per_atom_in_ranges_from_the_fermi_level": {"−1.5 to 0 eV": 0.32, "−0.3 to 0 eV": 0.33, "0 to 0.3 eV": 0.35, "0 to 1.5 eV": 0.33}, "shares_at_the_fermi_level_percent": {"Al 3p": 56, "Pd 4d": 7, "the rest": 36}, "states_at_the_fermi_level_per_eV_per_atom_of_its_element": {"Pd 4d": 0.16, "Al 3p": 0.36}}, "structure": {"cell": {"a": 5.348, "c": 25.394}, "sites": [["Mg", "3a", 0, 0, 0], ["Mg", "6c", 0, 0, 0.1446], ["Pd", "6c", 0, 0, 0.334], ["Al", "3b", 0, 0, 0.5], ["Al", "18h", 0.1651, 0.8349, 0.2523]], "relaxed_in": "r²SCAN", "starting_structure": "a calculated one from the Alexandria database"}, "ground_state": {"method": "r²SCAN", "program": "our DFT code", "energy_above_hull_meV_per_atom": 92, "magnetic_order": "none"}, "notes_on_the_results": {"notes": ["Within 1.5 eV of the Fermi level the density of states, per eV and atom and averaged over about 0.1 eV, is highest (0.39) at −0.50 eV. Within 1.5 eV of the Fermi level it is lowest (0.27) at −1.25 eV."]}, "run_times": {"this_property": ["Our DFT code, r²SCAN single point with density of states (12 atoms, 8×8×8 k-mesh, 15×15×15 k-mesh for the density of states): 13 s on 16 vCPUs (AMD EPYC)."]}}